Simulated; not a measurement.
{"formula": "KBr", "space_group": "Fm-3m", "property": "sound speeds, the Debye temperature, and rough estimates of the thermal conductivity", "method": {"name": "Christoffel's equation for sound, starting from the crystal as relaxed in PBE", "program": "dft", "run_in": "PBE", "by_quantity": ["Debye temperature, longitudinal speed of sound, transverse speed of sound: PBE, from the elastic constants"], "in_general": "The elastic constants, from strained cells in the ground state's own method, give the speeds and the Debye temperature. Cahill's model gives the conductivity of a glass, and Slack's formula a rough one for the crystal, with no scattering calculated and the anharmonicity guessed from Poisson's ratio. In our test on 51 measured crystals, with r²SCAN's elastic constants, Slack's was typically off by a factor of 2.6, either way. The ground state's own program gives the stresses. Our own scripts fit the elastic constants to them, and apply the published formulas."}, "structure": {"cell": {"a": 6.705}, "sites": [["K", "4a", 0, 0, 0], ["Br", "4b", 0.5, 0.5, 0.5]], "relaxed_in": "PBE", "starting_structure": "a measured one from the Crystallography Open Database"}, "values": {"longitudinal_sound_speed_of_a_polycrystal_in_km/s": 3.0, "shear_sound_speed_of_a_polycrystal_in_km/s": 1.69, "Debye_mean_of_the_sound_speeds_in_km/s": 1.85, "highest_sound_speed_in_any_direction_in_km/s": 3.4, "lowest_sound_speed_in_any_direction_in_km/s": 1.41, "acoustic_impedance_of_a_polycrystal_in_MRayl": 7.9, "Debye_temperature_from_the_elastic_constants_in_K": 164, "least_lattice_thermal_conductivity_at_300_K_by_Cahill's_model_in_W/(m_K)": 0.31, "lattice_thermal_conductivity_at_300_K_by_Slack's_formula_in_W/(m_K)": 2.4}, "notes_on_the_results": {"notes": ["Sound, from the elastic constants by the DFT code's PBE: in a polycrystal 3.00 km/s lengthwise and 1.69 in shear, from a bulk modulus of 13.5 GPa, a shear modulus of 7.5 GPa and a density of 2.62 g/cm³. Its acoustic impedance is 7.9 MRayl.", "The three waves' speeds in km/s are 3.40, 1.41 and 1.41 along a. Over all directions they range from 1.41 to 3.40.", "Debye temperature: 164 K, from a mean speed of 1.85 km/s, which is over the single crystal's directions and weights the slowest waves most.", "Cahill's model gives 0.31 W/(m K) at 300 K for the conductivity that its lattice would have as a glass, which is roughly the least that it could have.", "Slack's formula gives 2.4 W/(m K) at 300 K, for 2 atoms in the primitive cell and a Grüneisen parameter of 1.58, which is only guessed from Poisson's ratio, 0.27. No scattering of phonons was calculated."]}, "run_times": {"this_calculation": ["PBE relaxation in a fixed cell for the elastic constants, 2 runs (2 atoms, 6×6×6 k-mesh, 1 step): 1 s each on 4 vCPUs (Intel Xeon)."]}}